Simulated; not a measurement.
{"film": "amorphous As₂Se₃", "gas": "H₂O", "bond": "As–Se", "reaction": "As–Se + H₂O → As–OH + H–Se", "method": "Plane-wave PAW DFT in VASP 6.6.1, at Γ, in fixed periodic cells with one molecule and no spin. The learned potential PET-MAD, with D3(BJ), proposed paths from each bond's roomiest sides, chose the bonds that DFT repeats, and chose the optimiser's steps. r²SCAN+rVV10 converged every minimum and saddle on its own forces at 400 eV, and relaxed down both sides of each saddle. Vibrations, and the energies that an outcome or a doubt quotes, are also at those settings. The other energies are single points at those structures, at 600 eV and with harder PAW datasets for most non-metals, in r²SCAN+rVV10, r²SCAN, rev-vdW-DF2 and PBE0-D3(BJ), of which the last three may prefer other structures. The top and the products were also tried as a triplet and with opposed spins, in r²SCAN+rVV10.", "cells": "The film is modelled by 6 periodic cells, with no surface, which were chosen from 10 for a low energy and a wide gap. First a learned NEP potential quenched them from the melt at a median of about 0.5 K/ps under 0.3 GPa, and the learned PET-MAD-S 1.6 annealed those. r²SCAN, in an earlier build of our DFT code, then aged each by keeping whichever of over 100 local disturbances lowered it, and r²SCAN+rVV10 relaxed it to zero stress. This record uses 3 of them, with their atoms relaxed again in VASP.", "atoms_in_a_cell": {"As": 42, "Se": 63}, "check_against_measurements": "These reactions missed our check against the literature, which is thin, and covers only H₂O and H₂ at Si–O, Ge–O, Si–Si and Si–N. With zero-point energies, r²SCAN+rVV10's lowest energies of reaction were 0.5 to 1.6 eV under four measured enthalpies, in silica, a sodium silicate and amorphous silicon, with one sign right. That mean error of 1.1 eV, or 530% of their size, misses both our first mark of 35% and the looser 0.3 eV that replaced it. Looking afterwards, we found each measured value between our lowest and typical ones, so these quickly made cells' most strained bonds are probably weaker than those that such measurements see. Only two of three measured orders were right, as H₂ came out harder to free from silicon than from its nitride. Two barriers met their mark of 25% on average, which says little: H₂'s release from silicon was 36% too high, and SiO₂'s typical barrier for H₂O matched a value that a model only extrapolates from the growth of cracks.", "known_errors": "In 14 such reactions of small molecules, all four functionals put the top too low against CCSD(T), by 0.16 to 0.23 eV on average (12 to 18%). So their agreement doesn't bound the error, and a rate may be 10³ to 10⁴ times too high at 25 °C, though tunnelling would raise the true one. Their energies of reaction were 0.03 to 0.05 eV off (4 to 8%). At 26 bonds in films, none of them a sulphide or selenide, our second DFT code agreed in r²SCAN+rVV10 to about 0.01 eV (1 to 2%). So did a 2×2×2 mesh, but for In₂O₃ and silicon's Si–Si, where it was 0.05 to 0.08 eV higher (3 to 13%). The search can miss the molecule's lowest pose near a bond, which leaves a barrier too low. The rest is by the learned potential. In a cell twice as wide, tops moved by 0.05 eV on average (3%) and products by 0.08 eV (13%), mostly down. The choice of random bonds leaves a typical value unsure by about 0.2 eV (11% of a top, and 27% of an energy of reaction), and a lowest value depends on these cells' few most strained bonds. In eight cases of silicon's compounds with no metal, a search with twice the effort moved no lowest or median top or energy of reaction by over 0.07 eV (7% of their mean size).", "definitions": "The molecule H–Y splits across one of the film's bonds M–X, to give M–Y and X–H. Here M is As, X is Se, and Y is the molecule's O. Energies over the free gas include the strain of making room in a cell of fixed volume, which a surface would spare, and which can outweigh the bonds' own energies in a dense film or for a large molecule. The molecule reacts alone, inside the film. A second molecule, a surface, a charge or a radical can lower the barrier greatly. Other reactions, as where H goes to an atom that isn't bonded to M, weren't searched, and may be easier or end lower. These products too may lie lower once they have moved further apart. The top is the path's highest saddle, and the barrier counts from the lowest minimum found before it, which is usually the intact molecule near the bond or bound to M. Its way through the film to that minimum isn't included, and may be the slower step. The potential also proposed other forms of the molecule and of the products near the path's two ends, and the ways between those and the path weren't followed. The energy of reaction is that of the products' lowest form found. Where the film relaxed lower once the gas was taken away, energies count from that. Rates are for one bond, by harmonic transition-state theory, with no tunnelling or back reaction. Only the molecule, M, X and X's own H vibrate, none more softly than 60 cm⁻¹. A prefactor goes with the barrier as given, and so holds the zero-point term. The rate at 1 bar is the rate once there times the chance that a molecule is there, in equilibrium with an ideal gas, and free energies have each gas at 1 bar. The film needn't last at these temperatures.", "search": "The cells have 362 such bonds. The potential searched 24 at random, and 24 more whose tops or products were their cell's lowest in a quicker look at the rest. At the random ones it found a saddle at 19 and other bonds reacting too or instead at 5. Those counts aren't DFT's.", "summary_eV": {"the lowest top over the free gas": {"r²SCAN+rVV10": 0.48, "r²SCAN": 0.68, "rev-vdW-DF2": 0.55, "PBE0-D3(BJ)": 0.54, "note": "Of the 5 bonds studied, the molecule falls apart with no barrier once it's put there at 1. The lowest start with no barrier lies about 0.6 eV over the free gas, in r²SCAN+rVV10. With the gas taken from the path's start, the film relaxes to a form 0.15 eV over its first, so energies over the bare film may be too high by as much, and the barrier off by as much."}, "the barrier at the bond with the lowest top": {"r²SCAN+rVV10": 0.65, "r²SCAN": 0.64, "rev-vdW-DF2": 0.71, "PBE0-D3(BJ)": 0.71, "note": "Of the 5 bonds studied, the molecule falls apart with no barrier once it's put there at 1. With the gas taken from the path's start, the film relaxes to a form 0.15 eV over its first, so energies over the bare film may be too high by as much, and the barrier off by as much."}, "the lowest energy of reaction": {"r²SCAN+rVV10": 0.23, "r²SCAN": 0.41, "rev-vdW-DF2": 0.31, "PBE0-D3(BJ)": 0.22, "note": "With the gas taken from the path's start, the film relaxes to a form 0.15 eV over its first, so energies over the bare film may be too high by as much, and the barrier off by as much."}, "a typical top over the free gas": {"r²SCAN+rVV10": 1.24, "r²SCAN": 1.46, "rev-vdW-DF2": 1.2, "PBE0-D3(BJ)": 1.35, "note": "It's over 3 bonds. M and X stay bonded at 1 of them."}, "a typical barrier": {"r²SCAN+rVV10": 1.5, "r²SCAN": 1.52, "rev-vdW-DF2": 1.43, "PBE0-D3(BJ)": 1.57, "note": "It's over 3 bonds. M and X stay bonded at 1 of them."}, "a typical energy of reaction": {"r²SCAN+rVV10": 0.71, "r²SCAN": 0.91, "rev-vdW-DF2": 0.74, "PBE0-D3(BJ)": 0.77, "note": "It's over 3 bonds. M and X stay bonded at 1 of them."}}, "methods_agree_on": {"the sign of the lowest energy of reaction": true, "the sign of a typical energy of reaction": true, "the order of the bonds' tops": false, "the order of their energies of reaction": true}, "bonds": [{"cell": 1, "atoms_M_and_X": [8, 48], "chosen_for": "being typical", "outcome": "The path has one saddle. The barrier counts from another minimum of the molecule's, which lies 0.15 eV under the path's start.", "over_the_free_gas_and_the_bare_film_eV": {"before the top": {"r²SCAN+rVV10": -0.53, "r²SCAN": -0.34, "rev-vdW-DF2": -0.49, "PBE0-D3(BJ)": -0.51}, "top": {"r²SCAN+rVV10": 1.22, "r²SCAN": 1.43, "rev-vdW-DF2": 1.24, "PBE0-D3(BJ)": 1.27}, "products": {"r²SCAN+rVV10": 0.65, "r²SCAN": 0.85, "rev-vdW-DF2": 0.69, "PBE0-D3(BJ)": 0.6}}, "barrier_eV": {"r²SCAN+rVV10": 1.75, "r²SCAN": 1.77, "rev-vdW-DF2": 1.72, "PBE0-D3(BJ)": 1.78}, "r²SCAN+rVV10": {"zero-point_energies_to_add_eV": {"before the top": 0.06, "top": -0.06, "products": -0.01}, "top's_imaginary_wavenumber_with_the_rest_of_the_film_held_per_cm": 725, "bare_film": {"M's_neighbours_Å": "Se 2.40, Se 2.42, Se 2.44", "X's_neighbours_Å": "Se 2.36, As 2.40", "angles_at_X_from_M_degrees": [97], "distances_Å": {"M–X": 2.4}, "Bader_charges": {"M": 0.5, "X": -0.19}, "gap_at_Γ_eV": {"r²SCAN+rVV10": 1.53, "PBE0-D3(BJ)": 2.72}}, "before the top": {"distances_Å": {"M–X": 2.4, "M–Y": 5.87, "Y–H": 0.97, "X–H": 5.23}, "Bader_charges": {"M": 0.5, "X": -0.18, "Y": -1.27, "H": 0.6}, "Y's_neighbours_Å": "H 0.97, H 0.98", "gap_at_Γ_eV": {"r²SCAN+rVV10": 1.5, "PBE0-D3(BJ)": 2.69}}, "top": {"distances_Å": {"M–X": 3.44, "M–Y": 1.96, "Y–H": 1.23, "X–H": 1.75}, "Bader_charges": {"M": 0.82, "X": -0.32, "Y": -1.15, "H": 0.41}, "gap_at_Γ_eV": {"r²SCAN+rVV10": 1.36, "PBE0-D3(BJ)": 2.57}}, "products": {"distances_Å": {"M–X": 3.15, "M–Y": 1.81, "Y–H": 3.15, "X–H": 1.48}, "Bader_charges": {"M": 0.94, "X": 0.06, "Y": -1.18, "H": -0.02}, "Y's_neighbours_Å": "H 0.98, As 1.81", "gap_at_Γ_eV": {"r²SCAN+rVV10": 1.53, "PBE0-D3(BJ)": 2.71}}, "atoms_about_M_at_the_top_Å": "As(M) 0.00 0.00 0.00; O(Y) -1.40 -1.26 0.53; Se 1.56 -1.68 0.72; Se -0.43 -0.66 -2.28; H(H) -1.25 -1.14 1.74; H -2.26 -0.80 0.41; Se(X) -1.06 -0.27 3.26; Se -2.56 1.15 2.08", "rates": {"25 °C": {"log10_prefactor_per_s": 14.0, "log10_rate_once_there_per_s": -15.7, "log10_rate_at_1_bar_per_s": -15.7, "its_range_over_the_methods": [-17.9, -15.2], "free_energy_of_reaction_eV": 1.06}, "400 °C": {"log10_prefactor_per_s": 12.7, "log10_rate_once_there_per_s": -0.4, "log10_rate_at_1_bar_per_s": -3.5, "its_range_over_the_methods": [-5.1, -3.5], "free_energy_of_reaction_eV": 1.62}, "900 °C": {"log10_prefactor_per_s": 12.3, "log10_rate_once_there_per_s": 4.7, "log10_rate_at_1_bar_per_s": 0.4, "its_range_over_the_methods": [-0.5, 0.4], "free_energy_of_reaction_eV": 2.3}}}}, {"cell": 2, "atoms_M_and_X": [6, 67], "chosen_for": "a low top", "outcome": "The path has one saddle. The barrier counts from another minimum of the molecule's, which lies 0.31 eV under the path's start.", "over_the_free_gas_and_the_bare_film_eV": {"before the top": {"r²SCAN+rVV10": -0.17, "r²SCAN": 0.04, "rev-vdW-DF2": -0.16, "PBE0-D3(BJ)": -0.17}, "top": {"r²SCAN+rVV10": 0.48, "r²SCAN": 0.68, "rev-vdW-DF2": 0.55, "PBE0-D3(BJ)": 0.54}, "products": {"r²SCAN+rVV10": 0.23, "r²SCAN": 0.41, "rev-vdW-DF2": 0.31, "PBE0-D3(BJ)": 0.22}}, "barrier_eV": {"r²SCAN+rVV10": 0.65, "r²SCAN": 0.64, "rev-vdW-DF2": 0.71, "PBE0-D3(BJ)": 0.71}, "r²SCAN+rVV10": {"zero-point_energies_to_add_eV": {"before the top": 0.06, "top": -0.06, "products": -0.03}, "top's_imaginary_wavenumber_with_the_rest_of_the_film_held_per_cm": 648, "bare_film": {"M's_neighbours_Å": "Se 2.37, Se 2.50, Se 2.52", "X's_neighbours_Å": "As 2.40, As 2.52", "angles_at_X_from_M_degrees": [87], "distances_Å": {"M–X": 2.52}, "Bader_charges": {"M": 0.54, "X": -0.42}, "gap_at_Γ_eV": {"r²SCAN+rVV10": 1.42, "PBE0-D3(BJ)": 2.62}}, "before the top": {"distances_Å": {"M–X": 2.44, "M–Y": 4.51, "Y–H": 0.97, "X–H": 3.79}, "Bader_charges": {"M": 0.55, "X": -0.38, "Y": -1.26, "H": 0.61}, "Y's_neighbours_Å": "H 0.97, H 0.97", "gap_at_Γ_eV": {"r²SCAN+rVV10": 1.34, "PBE0-D3(BJ)": 2.54}}, "top": {"distances_Å": {"M–X": 3.2, "M–Y": 1.92, "Y–H": 1.35, "X–H": 1.66}, "Bader_charges": {"M": 0.88, "X": -0.44, "Y": -1.16, "H": 0.31}, "gap_at_Γ_eV": {"r²SCAN+rVV10": 1.37, "PBE0-D3(BJ)": 2.57}}, "products": {"distances_Å": {"M–X": 3.13, "M–Y": 1.79, "Y–H": 4.46, "X–H": 1.49}, "Bader_charges": {"M": 1.0, "X": -0.18, "Y": -1.2, "H": -0.01}, "Y's_neighbours_Å": "H 0.98, As 1.79", "gap_at_Γ_eV": {"r²SCAN+rVV10": 1.35, "PBE0-D3(BJ)": 2.55}}, "atoms_about_M_at_the_top_Å": "As(M) 0.00 0.00 0.00; O(Y) 0.00 -1.41 -1.31; H(H) -0.70 -0.63 -2.16; Se 1.85 1.05 -1.07; Se 1.15 -1.23 1.69; H -0.62 -2.10 -1.00; Se(X) -1.53 0.69 -2.72; As 0.44 2.03 -2.84; Se -2.74 -2.65 -2.75", "rates": {"25 °C": {"log10_prefactor_per_s": 14.0, "log10_rate_once_there_per_s": 3.0, "log10_rate_at_1_bar_per_s": -1.9, "its_range_over_the_methods": [-5.3, -1.9], "free_energy_of_reaction_eV": 0.61}, "400 °C": {"log10_prefactor_per_s": 12.6, "log10_rate_once_there_per_s": 7.8, "log10_rate_at_1_bar_per_s": 1.8, "its_range_over_the_methods": [0.3, 1.8], "free_energy_of_reaction_eV": 1.15}, "900 °C": {"log10_prefactor_per_s": 12.2, "log10_rate_once_there_per_s": 9.4, "log10_rate_at_1_bar_per_s": 3.4, "its_range_over_the_methods": [2.5, 3.4], "free_energy_of_reaction_eV": 1.82}}}, "doubts": ["Some of these results are doubtful; see the notes after them."], "notes_on_the_results": {"doubts": ["With the gas taken from the path's start, the film relaxes to a form 0.15 eV over its first, so energies over the bare film may be too high by as much, and the barrier off by as much."]}}, {"cell": 2, "atoms_M_and_X": [19, 105], "chosen_for": "being typical", "outcome": "The path has one saddle. The barrier counts from another minimum of the molecule's, which lies 0.47 eV under the path's start. M and X stay bonded in the products.", "over_the_free_gas_and_the_bare_film_eV": {"before the top": {"r²SCAN+rVV10": 0.05, "r²SCAN": 0.23, "rev-vdW-DF2": 0.07, "PBE0-D3(BJ)": 0.09}, "top": {"r²SCAN+rVV10": 1.24, "r²SCAN": 1.45, "rev-vdW-DF2": 1.14, "PBE0-D3(BJ)": 1.43}, "products": {"r²SCAN+rVV10": 0.77, "r²SCAN": 0.97, "rev-vdW-DF2": 0.75, "PBE0-D3(BJ)": 0.93}}, "barrier_eV": {"r²SCAN+rVV10": 1.19, "r²SCAN": 1.22, "rev-vdW-DF2": 1.06, "PBE0-D3(BJ)": 1.34}, "r²SCAN+rVV10": {"zero-point_energies_to_add_eV": {"before the top": 0.06, "top": -0.07, "products": -0.02}, "top's_imaginary_wavenumber_with_the_rest_of_the_film_held_per_cm": 915, "bare_film": {"M's_neighbours_Å": "Se 2.40, Se 2.44, Se 2.50", "X's_neighbours_Å": "As 2.41, As 2.50", "angles_at_X_from_M_degrees": [88], "distances_Å": {"M–X": 2.5}, "Bader_charges": {"M": 0.56, "X": -0.36}, "gap_at_Γ_eV": {"r²SCAN+rVV10": 1.42, "PBE0-D3(BJ)": 2.62}}, "before the top": {"distances_Å": {"M–X": 2.46, "M–Y": 2.74, "Y–H": 0.98, "X–H": 5.51}, "Bader_charges": {"M": 0.59, "X": -0.36, "Y": -1.28, "H": 0.61}, "Y's_neighbours_Å": "H 0.98, H 0.98", "gap_at_Γ_eV": {"r²SCAN+rVV10": 1.41, "PBE0-D3(BJ)": 2.58}}, "top": {"distances_Å": {"M–X": 2.85, "M–Y": 1.92, "Y–H": 1.37, "X–H": 1.68}, "Bader_charges": {"M": 0.94, "X": -0.4, "Y": -1.16, "H": 0.31}, "gap_at_Γ_eV": {"r²SCAN+rVV10": 1.37, "PBE0-D3(BJ)": 2.57}}, "products": {"distances_Å": {"M–X": 2.84, "M–Y": 1.8, "Y–H": 2.74, "X–H": 1.51}, "Bader_charges": {"M": 1.04, "X": -0.14, "Y": -1.2, "H": 0.0}, "Y's_neighbours_Å": "H 0.98, As 1.80", "gap_at_Γ_eV": {"r²SCAN+rVV10": 1.41, "PBE0-D3(BJ)": 2.6}}, "atoms_about_M_at_the_top_Å": "As(M) 0.00 0.00 0.00; O(Y) 1.65 0.71 -0.68; H(H) 0.98 0.83 -1.86; H 2.20 -0.10 -0.85; Se -0.61 2.34 0.48; Se 1.10 -0.83 2.24; Se(X) -0.40 0.54 -2.78; Se 1.44 -2.29 -1.25; As 0.24 -1.77 -3.21; As 2.67 2.21 -3.49", "rates": {"25 °C": {"log10_prefactor_per_s": 14.6, "log10_rate_once_there_per_s": -5.5, "log10_rate_at_1_bar_per_s": -14.5, "its_range_over_the_methods": [-18.2, -12.9], "free_energy_of_reaction_eV": 1.17}, "400 °C": {"log10_prefactor_per_s": 13.3, "log10_rate_once_there_per_s": 4.4, "log10_rate_at_1_bar_per_s": -3.7, "its_range_over_the_methods": [-5.3, -3.0], "free_energy_of_reaction_eV": 1.74}, "900 °C": {"log10_prefactor_per_s": 12.9, "log10_rate_once_there_per_s": 7.8, "log10_rate_at_1_bar_per_s": 0.2, "its_range_over_the_methods": [-0.7, 0.6], "free_energy_of_reaction_eV": 2.45}}}}, {"cell": 2, "atoms_M_and_X": [37, 90], "chosen_for": "a low top and low products", "outcome": "The intact molecule has a shallow minimum there, from which a scan found no hump of over 0.06 eV. The products' lowest form is 0.15 eV under the path's own end.", "over_the_free_gas_and_the_bare_film_eV": {"before the top": {"r²SCAN+rVV10": 0.68, "r²SCAN": 0.86, "rev-vdW-DF2": 0.71, "PBE0-D3(BJ)": 0.69}, "products": {"r²SCAN+rVV10": 0.3, "r²SCAN": 0.48, "rev-vdW-DF2": 0.49, "PBE0-D3(BJ)": 0.34}}, "r²SCAN+rVV10": {"zero-point_energies_to_add_eV": {"before the top": 0.05, "products": -0.01}, "bare_film": {"M's_neighbours_Å": "Se 2.40, Se 2.42, Se 2.47", "X's_neighbours_Å": "As 2.40, As 2.50", "angles_at_X_from_M_degrees": [86], "distances_Å": {"M–X": 2.4}, "Bader_charges": {"M": 0.5, "X": -0.36}, "gap_at_Γ_eV": {"r²SCAN+rVV10": 1.42, "PBE0-D3(BJ)": 2.62}}, "before the top": {"distances_Å": {"M–X": 2.57, "M–Y": 2.02, "Y–H": 1.0, "X–H": 2.66}, "Bader_charges": {"M": 0.83, "X": -0.46, "Y": -1.24, "H": 0.62}, "Y's_neighbours_Å": "H 1.00, H 1.03, As 2.02", "gap_at_Γ_eV": {"r²SCAN+rVV10": 1.28, "PBE0-D3(BJ)": 2.47}}, "products": {"distances_Å": {"M–X": 3.59, "M–Y": 1.8, "Y–H": 4.51, "X–H": 1.48}, "Bader_charges": {"M": 0.95, "X": -0.12, "Y": -1.22, "H": -0.04}, "Y's_neighbours_Å": "H 0.99, As 1.80", "gap_at_Γ_eV": {"r²SCAN+rVV10": 1.32, "PBE0-D3(BJ)": 2.52}}, "atoms_about_M_in_the_products_Å": "As(M) 0.00 0.00 0.00; O(Y) -0.65 1.33 1.01; H -0.42 1.24 1.97; Se 2.03 -0.63 1.14; Se -1.38 -1.86 0.83; Se(X) 1.68 3.15 0.35; As 3.20 1.52 1.41; H(H) 2.87 3.99 0.05; Se 5.33 4.62 -1.06", "rates": {"25 °C": {"free_energy_of_reaction_eV": 0.73}, "400 °C": {"free_energy_of_reaction_eV": 1.32}, "900 °C": {"free_energy_of_reaction_eV": 2.05}}}}, {"cell": 3, "atoms_M_and_X": [42, 56], "chosen_for": "being typical", "outcome": "The path has one saddle. The barrier counts from another minimum of the molecule's, which lies 0.04 eV under the path's start. The products' lowest form is 0.24 eV under the path's own end.", "over_the_free_gas_and_the_bare_film_eV": {"before the top": {"r²SCAN+rVV10": -0.3, "r²SCAN": -0.1, "rev-vdW-DF2": -0.29, "PBE0-D3(BJ)": -0.25}, "top": {"r²SCAN+rVV10": 1.27, "r²SCAN": 1.48, "rev-vdW-DF2": 1.23, "PBE0-D3(BJ)": 1.35}, "products": {"r²SCAN+rVV10": 0.71, "r²SCAN": 0.9, "rev-vdW-DF2": 0.79, "PBE0-D3(BJ)": 0.76}}, "barrier_eV": {"r²SCAN+rVV10": 1.57, "r²SCAN": 1.58, "rev-vdW-DF2": 1.51, "PBE0-D3(BJ)": 1.6}, "r²SCAN+rVV10": {"zero-point_energies_to_add_eV": {"before the top": 0.06, "top": -0.09, "products": -0.02}, "top's_imaginary_wavenumber_with_the_rest_of_the_film_held_per_cm": 612, "bare_film": {"M's_neighbours_Å": "Se 2.39, Se 2.43, Se 2.43", "X's_neighbours_Å": "As 2.39, As 2.43", "angles_at_X_from_M_degrees": [98], "distances_Å": {"M–X": 2.43}, "Bader_charges": {"M": 0.55, "X": -0.38}, "gap_at_Γ_eV": {"r²SCAN+rVV10": 1.24, "PBE0-D3(BJ)": 2.4}}, "before the top": {"distances_Å": {"M–X": 2.46, "M–Y": 4.09, "Y–H": 0.97, "X–H": 3.52}, "Bader_charges": {"M": 0.55, "X": -0.43, "Y": -1.26, "H": 0.61}, "Y's_neighbours_Å": "H 0.97, H 0.98", "gap_at_Γ_eV": {"r²SCAN+rVV10": 1.23, "PBE0-D3(BJ)": 2.38}}, "top": {"distances_Å": {"M–X": 4.14, "M–Y": 1.92, "Y–H": 1.25, "X–H": 1.69}, "Bader_charges": {"M": 0.92, "X": -0.51, "Y": -1.22, "H": 0.39}, "gap_at_Γ_eV": {"r²SCAN+rVV10": 1.07, "PBE0-D3(BJ)": 2.2}}, "products": {"distances_Å": {"M–X": 3.53, "M–Y": 1.79, "Y–H": 5.77, "X–H": 1.48}, "Bader_charges": {"M": 0.94, "X": -0.1, "Y": -1.2, "H": -0.06}, "Y's_neighbours_Å": "H 0.98, As 1.79", "gap_at_Γ_eV": {"r²SCAN+rVV10": 1.1, "PBE0-D3(BJ)": 2.25}}, "atoms_about_M_at_the_top_Å": "As(M) 0.00 0.00 0.00; O(Y) 0.03 1.39 1.32; Se 0.87 1.32 -1.75; Se -2.23 0.06 -1.13; H 0.19 2.30 1.00; H(H) -0.77 1.28 2.28; Se 0.50 -2.82 -0.75; As -2.86 2.58 1.48; Se(X) -2.08 1.28 3.35", "rates": {"25 °C": {"log10_prefactor_per_s": 15.2, "log10_rate_once_there_per_s": -11.4, "log10_rate_at_1_bar_per_s": -14.4, "its_range_over_the_methods": [-17.9, -13.6], "free_energy_of_reaction_eV": 1.1}, "400 °C": {"log10_prefactor_per_s": 13.7, "log10_rate_once_there_per_s": 2.0, "log10_rate_at_1_bar_per_s": -3.3, "its_range_over_the_methods": [-4.9, -2.9], "free_energy_of_reaction_eV": 1.63}, "900 °C": {"log10_prefactor_per_s": 13.3, "log10_rate_once_there_per_s": 6.6, "log10_rate_at_1_bar_per_s": 0.7, "its_range_over_the_methods": [-0.2, 0.9], "free_energy_of_reaction_eV": 2.29}}}}], "run_times": ["r²SCAN+rVV10 relaxation of the film alone, in VASP, 3 runs (105 atoms): 635 to 1,523 s each on 16 vCPUs (AMD EPYC, Intel Xeon).", "a search for the reaction's paths with the learned potential PET-MAD and D3(BJ), 3 runs (108 atoms): 3,621 to 4,275 s each on 8 vCPUs (Intel Xeon).", "r²SCAN+rVV10 search for the saddle and its two sides, in VASP, with the learned potential PET-MAD choosing the steps, 5 runs (108 atoms): 5,342 to 8,116 s each on 16 vCPUs (AMD EPYC, Intel Xeon).", "r²SCAN+rVV10 relaxation of the products, in VASP, with the learned potential PET-MAD choosing the steps, 5 runs (108 atoms): 530 to 1,469 s each on 16 vCPUs (AMD EPYC).", "single points in r²SCAN+rVV10, then rev-vdW-DF2, then r²SCAN, then PBE0-D3(BJ), in VASP, 18 runs (3 to 108 atoms): 158 to 8,604 s each on 16 vCPUs (AMD EPYC, Intel Xeon).", "r²SCAN+rVV10 vibrations of the reacting atoms, by finite differences, in VASP, 19 runs (105 to 108 atoms): 1,353 to 5,057 s each on 16 vCPUs (AMD EPYC, Intel Xeon).", "r²SCAN+rVV10 single points with no spin, opposed spins and as a triplet, in VASP, 9 runs (108 atoms): 1,129 to 1,845 s each on 16 vCPUs (AMD EPYC, Intel Xeon).", "r²SCAN+rVV10 relaxation of the film once the gas is taken out, in VASP, with the learned potential PET-MAD choosing the steps, 5 runs (105 atoms): 868 to 1,884 s each on 16 vCPUs (AMD EPYC, Intel Xeon).", "r²SCAN+rVV10 relaxation and vibrations of the free gas, in VASP (3 atoms): 507 s on 16 vCPUs (Intel Xeon)."]}